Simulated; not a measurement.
{"formula": "Ti3Fe4Si4", "space_group": "Immm", "property": "magnetic ordering temperature, exchange couplings and magnons", "method": {"name": "r²SCAN linear response, with a classical Monte Carlo", "program": "The DFT code and UppASD 6.0.2"}, "notes": ["The spins are turned slightly, with all the electrons free to relax, and the energy is mapped on E = −Σ J e·e over pairs of unit vectors, so a positive J favours parallel spins.", "The Curie–Weiss temperature is much rougher than an ordering temperature, and can have the wrong sign where couplings compete.", "A coupling's neighbours are the number of such pairs that an atom of its first site has, on average.", "The remaining notes are on the crystal's structure and ground state.", "r²SCAN puts the magnetic metals Cr, Fe and Co too low in energy beside many of their compounds, so one that has been made can seem unstable, most of all where that element is among its competing phases.", "r²SCAN can give a metal moments that are too large, or that the real one lacks, and can choose the wrong order."], "caution": "Some of these results are doubtful; see the notes after them.", "structure": {"cell": {"a": 3.475, "b": 6.714, "c": 12.56}, "sites": [["Ti", "2a", 0, 0, 0], ["Ti", "4j", 0.5, 0, 0.3794], ["Fe", "8l", 0, 0.296, 0.326], ["Si", "4h", 0, 0.1882, 0.5], ["Si", "4i", 0, 0, 0.2213]], "relaxed_in": "r²SCAN", "starting_structure": "a guess, made by putting other elements into a known structure and scaling its cell"}, "values": {"neel_temperature_K": 431, "mean_field_temperature_K": 852, "curie_weiss_temperature_K": 605, "model_keeps_the_order": true, "magnon_bandwidth_meV": null, "mean_spins_with_what_they_induce_μB": {"Fe": 1.83}, "chief_couplings": [{"pair": "Fe–Fe", "distance_Å": 2.65, "neighbours": 2, "spins": "parallel", "J_meV": 69.9}, {"pair": "Fe–Fe", "distance_Å": 2.74, "neighbours": 1, "spins": "opposed", "J_meV": 30.5}, {"pair": "Fe–Fe", "distance_Å": 3.48, "neighbours": 2, "spins": "parallel", "J_meV": 23.2}, {"pair": "Fe–Fe", "distance_Å": 3.98, "neighbours": 1, "spins": "opposed", "J_meV": -22.5}, {"pair": "Fe–Fe", "distance_Å": 4.23, "neighbours": 4, "spins": "opposed", "J_meV": 4.3}, {"pair": "Fe–Fe", "distance_Å": 4.42, "neighbours": 2, "spins": "opposed", "J_meV": -14.9}, {"pair": "Fe–Fe", "distance_Å": 5.16, "neighbours": 1, "spins": "parallel", "J_meV": -6.1}, {"pair": "Fe–Fe", "distance_Å": 6.22, "neighbours": 2, "spins": "parallel", "J_meV": 7.1}]}, "ground_state": {"method": "r²SCAN", "program": "dft", "energy_above_hull_meV_per_atom": 77, "magnetic_order": "antiferromagnetic"}, "notes_on_the_results": {"notes": ["With all its spins parallel, the crystal lies 8.9 meV per spin above this order in r²SCAN, which is far less than in the model. So its spins don't follow the model, and none of these values can be relied on.", "In this calculation it is a metal.", "All of one atom's couplings add up to: Fe +219 meV. In such a sum each counts as positive where it favours this order. The model fades them out between 12 and 24 Å, and each sum is of the faded ones, though the chief couplings are given whole. In the model, parallel spins lie 31 meV per spin above this order, with the structure held.", "This order isn't quite stable in the model, but cooling it in UppASD finds nothing that is lower by a thousandth of its energy. But the DFT code, with all the couplings that its k-mesh gives and none faded out, warned that the order is unstable. So it is doubtful that the order holds, though the model keeps it.", "Couplings that oppose this order cancel 38% of those that favour it. The Monte Carlo's figure is sensitive to errors in that share.", "Since this order isn't stable in the model, it has no magnons.", "The response is on a k-mesh of 640 points, with a smearing of 0.1 eV.", "A metal's distant couplings converge slowly. In our test on 142 metals of up to 16 atoms, by the force theorem, a k-mesh 1.5 times as fine, with the couplings faded out by 36 Å, changed the mean-field temperature by a median 1%. It changed those stiffnesses and magnon speeds that we would give as values by a median 3%, and one in ten by over 14%, and it reversed the order's stability against small turns in 9 of the metals.", "The remaining notes are on the crystal's structure and ground state.", "Against the structure on which the magnetic orders were first compared, the lowest one's relaxation strains the crystal by up to 3.1%."]}, "run_times": {"this_property": ["r²SCAN single point (11 atoms, 120 k-points, spin-polarised, light settings): 11 s on 4 vCPUs (AMD EPYC).", "r²SCAN single point with exchange couplings (11 atoms, 640 k-points, spin-polarised): 9.3 min on 8 vCPUs (Intel Xeon).", "UppASD, classical Heisenberg Monte Carlo temperature scan with the model's ground state (4 spins and 3,162 couplings per cell, supercells of some thousands of spins): 6.0 min on 4 vCPUs (AMD EPYC).", "Together these used 99 vCPU-minutes."]}}